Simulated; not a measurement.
{"formula": "ScPdAu6", "space_group": "C2/m", "property": "relaxed structure and formation energy", "method": {"name": "r²SCAN", "program": "our DFT code", "known_error": "On alloys and other crystals with few anions or none in our tests, it missed measured formation enthalpies by 0.05 eV per atom and volumes by 1.5% on average. Its competing phases and elements may have used any of our builds. Put on one zero, their energies agreed within 0.13 meV per atom in nine of ten, but about one magnetic run in fifty ended in another state."}, "notes": ["A learned potential took the relaxation's first steps, and DFT finished it. No distortion of lower symmetry was looked for, except any that an order of spins or orbitals brings, so the crystal may be unstable against one.", "The values with spin–orbit coupling rest on a further run, with no atom moved. All the others leave it out. In our tests on six compounds, our DFT code and VASP differed by 0.01 eV per atom on average in the coupling's effect on the formation energy.", "The hull is built from a list of measured and predicted phases of these elements, in the same method. Most of those were relaxed by a learned potential and then loosely by DFT, which in a few left the potential's cell as it was.", "In our tests the cohesive energies of 22 transition metals missed by 0.4 eV per atom on average, and a compound carries its elements' errors in proportion.", "The states at the Fermi level are averaged over about 0.1 eV.", "A label such as Au1 counts that element's sites, in the structure's order.", "The formation energy is relative to hcp Sc (ferromagnetic in r²SCAN, unlike the real metal; the moments lower that metal by about 40 meV per Sc atom), fcc Pd (ferromagnetic in r²SCAN, unlike the real metal; the moments lower that metal by about 10 meV per Pd atom) and fcc Au.", "Our list of phases has no other structure of this formula, so none was compared."], "values": {"formation_energy_eV_per_atom": -0.38, "energy_above_hull_meV_per_atom": 30, "cohesive_energy_eV_per_atom": 3.96, "band_gap_eV": 0.0, "states_at_fermi_level_per_eV_per_atom": 0.37, "unenhanced_sommerfeld_coefficient_mJ_per_K2_per_mol_of_atoms": 0.88, "density_g_per_cm3": 15.94, "volume_Å3_per_atom": 17.36, "magnetic_order": "none", "formation_energy_with_spin_orbit_eV_per_atom": -0.391, "band_gap_with_spin_orbit_eV": 0.0, "states_at_fermi_level_with_spin_orbit_per_eV_per_atom": 0.38, "dimensions_of_bonding": 3, "is_polar": false, "nearest_neighbours_Å": {"Au–Au": 2.88, "Pd–Au": 2.88, "Sc–Au": 2.89}, "neighbours": {"Sc": "12 Au (6 at 2.89, 2 at 2.92 and 4 at 2.94 Å) [cuboctahedron]", "Pd": "12 Au (4 at 2.88, 4 at 2.91 and 4 at 2.92 Å) [cuboctahedron]", "Au1": "8 Au at 2.88 to 2.93 Å, 3 Pd (1 at 2.88 and 2 at 2.91 Å) and 1 Sc at 2.89 Å [cuboctahedron]", "Au2": "1 Pd at 2.88 Å, 8 Au at 2.88 to 2.96 Å and 3 Sc (2 at 2.89 and 1 at 2.92 Å) [cuboctahedron]", "Au3": "8 Au at 2.88 to 2.93 Å, 2 Pd at 2.92 Å and 2 Sc at 2.94 Å [cuboctahedron]"}, "lowest_mixture_of_other_formulas": [{"formula": "ScAu4", "space_group": "I4/m", "share_of_atoms": 0.417, "formation_energy_eV_per_atom": -0.582, "structure_is_from": "the Materials Project"}, {"formula": "ScPd2Au5", "space_group": "Pbam", "share_of_atoms": 0.333, "formation_energy_eV_per_atom": -0.454, "structure_is_by_analogy": true}, {"formula": "PdAu5", "space_group": "Cmmm", "share_of_atoms": 0.25, "formation_energy_eV_per_atom": -0.064, "structure_is_from": "Alexandria"}], "energy_above_that_mixture_meV_per_atom": 30}, "structure": {"cell": {"a": 9.113, "b": 4.123, "c": 8.331, "beta": 117.48}, "sites": [["Sc", "2a", 0, 0, 0], ["Pd", "2c", 0, 0, 0.5], ["Au", "4i", 0.2467, 0, 0.3754], ["Au", "4i", 0.2498, 0, 0.8723], ["Au", "4i", 0.4987, 0, 0.2503]], "relaxed_in": "r²SCAN", "before_relaxation": {"source": "a calculated one from the Alexandria database", "space_group": "C2/m", "cell": {"a": 9.199, "b": 4.17, "c": 8.375, "beta": 117.37}, "sites": [["Sc", "2a", 0, 0, 0], ["Pd", "2c", 0, 0, 0.5], ["Au", "4i", 0.2463, 0, 0.3757], ["Au", "4i", 0.2505, 0, 0.8725], ["Au", "4i", 0.4979, 0, 0.2496]]}}, "notes_on_the_results": {"notes": ["No lower state came from starting with parallel or opposed spins."]}, "run_times": {"relaxation_and_ground_state": ["The learned potential PET-MAD, first guess at the structure, which DFT may not use (8 atoms): 12 s on 4 vCPUs (Intel Xeon).", "Our DFT code, r²SCAN single point, 7 runs (8 atoms): from 10 s (240 k-points, light settings) to 23 s (240 k-points, spin-polarised, light settings) on 4 vCPUs (AMD EPYC), summing to 1.9 min.", "Our DFT code, r²SCAN single point, 5 runs: from 11 s (8 atoms, 675 k-points) to 21 s (16 atoms, 120 k-points, spin-polarised, light settings) on 16 vCPUs (AMD EPYC), summing to 81 s.", "Our DFT code, r²SCAN relaxation, 2 runs (8 atoms, 5 steps): 11 s (288 k-points) and 19 s (675 k-points) on 16 vCPUs (AMD EPYC).", "Our DFT code, r²SCAN single point with band energies (8 atoms, 375 k-points, bands at 477 k-points): 17 s on 16 vCPUs (AMD EPYC).", "Our DFT code, r²SCAN single point with density of states (8 atoms, 189 k-points, 1,512-point k-mesh for the density of states): 15 s on 16 vCPUs (AMD EPYC).", "Our DFT code, r²SCAN+SOC single point with density of states (8 atoms, 189 k-points, 1,512-point k-mesh for the density of states): 49 s on 16 vCPUs (AMD EPYC).", "Together these used 60 vCPU-minutes."]}}